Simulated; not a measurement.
{"formula": "Ti2Ga3", "space_group": "P4/m", "property": "Bader charges", "method": {"name": "r²SCAN, with Bader's analysis of the density", "program": "our DFT code", "known_error": "In our tests on over 100 crystals, our DFT code's and VASP's mean charges of an element differed by 0.01 e in the median, and by about 0.3 e at most, in perchlorates, where our DFT code's match a calculation with all the electrons."}, "notes": ["Sites are numbered by element in the order of the structure's list, and are given only where an element's atoms differ by 0.05 e or more.", "A Bader charge is not an oxidation state: in a salt it's usually smaller, and in an alloy it also counts how the atoms share the space.", "Our own script averages the atoms' charges, and gives any maximum of the density on a bond between two like atoms of a non-metal or metalloid to those atoms.", "Electrons between the atoms, as in an electride, count as an atom's unless the density has a maximum there."], "caution": "The crystal's structure or ground state is in some doubt; see the notes after the results.", "values": {"mean_charges_e": {"Ti": 1.05, "Ga": -0.7}, "charges_of_unlike_sites_e": {"Ga1": -0.46, "Ga2": -0.78, "Ga3": -0.74}, "mean_basin_volumes_Å3": {"Ti": 11.7, "Ga": 18.0}}, "structure": {"cell": {"a": 6.238, "c": 3.978}, "sites": [["Ti", "4j", 0.1962, 0.3728, 0], ["Ga", "1a", 0, 0, 0], ["Ga", "1d", 0.5, 0.5, 0.5], ["Ga", "4k", 0.1041, 0.6826, 0.5]], "relaxed_in": "r²SCAN", "starting_structure": "a measured one from the Crystallography Open Database"}, "ground_state": {"method": "r²SCAN", "program": "our DFT code", "energy_above_hull_meV_per_atom": 0, "magnetic_order": "none"}, "notes_on_the_results": {"notes": ["The remaining notes are on the crystal's structure and ground state.", "Learned potentials relaxed some other structures of this formula and put them higher, and DFT didn't calculate them, so one may still be lower."]}, "run_times": {"this_property": ["Our DFT code, r²SCAN single point with Bader charges (10 atoms, 576 k-points): 21 s on 4 vCPUs (AMD EPYC)."]}}